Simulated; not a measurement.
{"formula": "Na2U2SiO8F2", "space_group": "I4_1/amd", "property": "orbital make-up of the electronic states", "method": {"name": "r²SCAN, with Löwdin's projections of the states", "program": "our DFT code", "known_error": "In our tests on 61 crystals, our DFT code and VASP agreed within 0.05 eV on a centre and 1 point on a share nine times in ten, but another choice of orbitals often changes a share by 10 to 60% of itself, and typically moves a centre by 0.1 eV, or by 0.3 for an early metal's d and 0.7 for a metal's p."}, "notes": ["Our DFT code projects the states on free atoms' orbitals, made orthogonal by Löwdin's method, and our own script averages over energy, so counts and shares are approximate.", "A shell's centre is the mean energy of the middle 80% of its filled states, over all its element's atoms, and its marks are the means around their 10% and 90% points. Its count includes its share of the bonds, so a formally empty shell has one too.", "What a shell has below the lowest energy that is counted, as in the 2s bands of N, O and F, is left out, so its count can be short.", "Energies are from the valence-band top, and states are counted down to −12 eV. A shell may have gaps between its marks, so its centre is a mean and needn't be a level. Weight in a distant band can pull a mark far out, and the centre too.", "In reality the 5f states of U are much changed by spin–orbit coupling and by correlation, which are left out, so their figures are only a rough guide.", "The shares of the highest filled and the lowest empty state are means over any states that are degenerate with them. Those within 0.3 eV can differ, since a flatter band nearby can outweigh that state.", "The rest of the states lies in shells that aren't named, such as most elements' outer s, or in no orbital, as between the atoms. Most metals' empty p shells aren't projected on, so their neighbours' counts and shares take in part of that weight.", "The d shell of U is wide enough to take in part of the neighbours' states, so its weight in the filled states can be too high.", "The remaining notes are on the crystal's structure and ground state.", "Where empty 5f levels set the gap, that in r²SCAN can be far narrower than a hybrid functional's, and we haven't tested it against measurement.", "With spin–orbit coupling a gap in r²SCAN is usually too narrow, so it needn't be nearer the real one than the gap without."], "structure": {"origin_choice": 2, "cell": {"a": 6.96, "c": 18.433}, "sites": [["Na", "8c", 0, 0, 0], ["U", "8e", 0, 0.25, 0.2014], ["Si", "4b", 0, 0.25, 0.375], ["O", "16h", 0, 0.0108, 0.7971], ["O", "16h", 0, 0.0732, 0.4324], ["F", "8e", 0, 0.25, 0.0815]], "relaxed_in": "r²SCAN", "starting_structure": "a measured one from the Crystallography Open Database"}, "values": {"filled_shells": {"U 6d": {"electrons_per_atom": 1.6, "centre_eV": -3.24, "lower_mark_eV": -4.6, "upper_mark_eV": -2.0}, "U 5f": {"electrons_per_atom": 2.5, "centre_eV": -1.74, "lower_mark_eV": -3.5, "upper_mark_eV": -0.3}, "Si 3p": {"electrons_per_atom": 0.8, "centre_eV": -3.97, "lower_mark_eV": -4.8, "upper_mark_eV": -1.7}, "O 2p": {"electrons_per_atom": 4.7, "centre_eV": -2.28, "lower_mark_eV": -4.6, "upper_mark_eV": -0.7}, "F 2p": {"electrons_per_atom": 5.6, "centre_eV": -2.81, "lower_mark_eV": -3.7, "upper_mark_eV": -1.6}}, "shares_within_0.3_eV_of_the_valence_band_top_percent": {"O 2p": 71, "U 5f": 20, "F 2p": 2, "the rest": 7}, "shares_within_0.3_eV_of_the_conduction_band_bottom_percent": {"U 5f": 96, "O 2p": 2, "F 2p": 1, "the rest": 1}, "shares_of_the_highest_filled_state_percent": {"O 2p": 76, "U 5f": 15, "F 2p": 2, "the rest": 7}, "shares_of_the_lowest_empty_state_percent": {"U 5f": 100}}, "ground_state": {"method": "r²SCAN", "program": "our DFT code", "energy_above_hull_meV_per_atom": 0, "magnetic_order": "none"}, "run_times": {"this_property": ["Our DFT code, r²SCAN single point with density of states (30 atoms, 4×4×4 k-mesh, 9×9×9 k-mesh for the density of states): 40 s on 16 vCPUs (AMD EPYC)."]}}